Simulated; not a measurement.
{"formula": "K4PbNp3O12", "space_group": "Im-3m", "property": "electric field gradients and quadrupole couplings", "method": {"name": "r²SCAN+U (U = 1 eV on Np)", "program": "dft", "known_error": "In our tests on 74 crystals, none a known magnet or with a U, 83 quadrupole couplings lay typically 10% from the measured ones, but small ones can be far off, and in four salts with nearly degenerate d orbitals Fe's Mössbauer splittings were mostly 1.6 to 3 times too large."}, "notes": ["The gradients are for atoms at rest. Vzz is the tensor's principal value of largest size. A coupling is the size of eQVzz/h, for the isotope's tabulated quadrupole moment Q (Stone, IAEA, INDC(NDS)-0833, 2021). A site's number counts its element's sites in the structure's order.", "Spin–orbit coupling is left out, which can move the gradients at and beside Pb and Np. In our tests it moved some heavy elements' by next to nothing, and Bi's in Bi₂Se₃ by over half.", "The gradients are those of the magnetic state, whose order, uneven filling of the orbitals or slight distortion can give a site a gradient or an asymmetry that the structure's symmetry forbids. Where it makes a site's atoms differ, the largest is given. An NQR line leaves out the hyperfine field of that order, which would split it.", "The remaining notes are on the crystal's structure and ground state.", "The ground state's moments on neptunium are the spins alone, without the orbital moments that spin–orbit coupling brings. The real moments on neptunium, and their order, may be quite different, or they may vanish.", "With spin–orbit coupling a gap in r²SCAN+U is usually too narrow, so it needn't be nearer the real one than the gap without.", "r²SCAN+U can choose the wrong magnetic order, or give one to a crystal that really has none."], "caution": "The crystal's structure or ground state is in some doubt; see the notes after the results.", "values": {"sites": {"K": {"Vzz_1e21_V_per_m2": 1.1, "asymmetry": 0.0, "Vzz_axis": "along ⟨111⟩", "isotope": "39K", "quadrupole_coupling_size_MHz": 1.6, "highest_NQR_line_MHz": 0.799}, "Pb": {"Vzz_1e21_V_per_m2": 0.0}, "Np": {"Vzz_1e21_V_per_m2": null}, "O1": {"Vzz_1e21_V_per_m2": 3.76, "asymmetry": 0.0, "isotope": "17O", "quadrupole_coupling_size_MHz": 2.33, "highest_NQR_line_MHz": 0.698}, "O2": {"Vzz_1e21_V_per_m2": 4.95, "asymmetry": 0.0, "isotope": "17O", "quadrupole_coupling_size_MHz": 3.06, "highest_NQR_line_MHz": 0.918}}}, "structure": {"cell": {"a": 8.655}, "sites": [["K", "8c", 0.25, 0.25, 0.25], ["Pb", "2a", 0, 0, 0], ["Np", "6b", 0, 0.5, 0.5], ["O", "12d", 0.25, 0, 0.5], ["O", "12e", 0.2795, 0, 0]], "relaxed_in": "r²SCAN+U (U = 1 eV on Np)", "starting_structure": "a calculated one from the Alexandria database"}, "ground_state": {"method": "r²SCAN+U", "program": "dft", "energy_above_hull_meV_per_atom": 1, "magnetic_order": "antiferromagnetic"}, "notes_on_the_results": {"notes": ["In 10²¹ V/m², Vzz comes out as +39.4 (asymmetry 0.00) at Np. That isn't given as a value, since the f shell may be partly filled, and this calculation can't be relied on for which of its orbitals are filled.", "Among the atoms of K, Vzz lies along 4 different directions.", "The remaining notes are on the crystal's structure and ground state.", "The electrons with a U may settle in several states, and this is the lowest that a search found in this cell.", "The ground state's band edges weren't searched for again with spin–orbit coupling, so its gap with that may be too wide."]}, "run_times": {"this_property": ["r²SCAN+U single point with electric field gradients (40 atoms, 54 k-points, spin-polarised): 41 s on 16 vCPUs (Intel Xeon)."]}}